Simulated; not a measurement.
{"formula": "SrAuSi3", "space_group": "I4mm", "property": "relaxed structure and ground state", "method": {"name": "LAK", "program": "VASP 6.6.1", "in_general": "The crystal is relaxed with density functional theory in VASP, a plane-wave PAW code, using LAK, a meta-GGA functional, with spin. DFT starts from a learned potential's guess (PET-MAD or PET-OMat) where that lies near the starting structure, and from the starting structure too where the guess goes far. A few collinear magnetic orders are tried wherever a moment survives, and the relaxation keeps the starting symmetry unless such an order lowers it. All this is at 0 K, for perfectly ordered crystals, without zero-point energy, spin–orbit coupling, a Hubbard U or long-range dispersion forces. VASP gives the energies, forces and stresses, and our own optimiser moves the atoms and the cell, with the stress corrected for the finite cutoff."}, "values": {"volume_Å3_per_atom": 19.6, "density_g_per_cm3": 6.25, "formation_energy_eV_per_atom": -0.205, "band_gap_eV": 0.0, "magnetic_order": "none"}, "structure": {"cell": {"a": 4.434, "c": 9.966}, "sites": [["Sr", "2a", 0, 0, 0], ["Au", "2a", 0, 0, 0.3664], ["Si", "2a", 0, 0, 0.6225], ["Si", "4b", 0, 0.5, 0.2421]], "relaxed_in": "LAK", "starting_structure": "a calculated one from the Materials Project", "before_relaxation": {"space_group": "I4mm", "cell": {"a": 4.428, "c": 9.91}, "sites": [["Sr", "2a", 0, 0, 0], ["Au", "2a", 0, 0, 0.3658], ["Si", "2a", 0, 0, 0.6205], ["Si", "4b", 0, 0.5, 0.2432]]}}, "notes_on_the_results": {"notes": ["Relaxed SrAuSi₃: space group I4mm, 5 atoms in the primitive cell, 19.60 Å³ per atom, 6.25 g/cm³", "Neighbours: Sr has 12 Si (4 at 3.28, 4 at 3.36 and 4 at 3.39 Å) and 4 Au at 3.41 Å [1 more Si at 3.76 Å]. Au has 5 Si (4 at 2.54 and 1 at 2.55 Å) and 4 Sr at 3.41 Å. Si1 has 4 Si at 2.52 Å, 1 Au at 2.55 Å and 4 Sr at 3.36 Å [1 more Sr at 3.76 Å]. Si2 has 2 Si at 2.52 Å, 2 Au at 2.54 Å and 4 Sr (2 at 3.28 and 2 at 3.39 Å) [4 more Si at 3.14 Å].", "Formation energy: −0.205 eV per atom, from fcc Sr (space group Fm-3m), fcc Au (space group Fm-3m) and Si (space group Fd-3m).", "Magnetism: no moments survive from a start with parallel spins. The first, coarse run had moments, which died in the relaxation.", "Band gap (LAK): none, so it is a metal. The density of states at the Fermi level, averaged over about 0.1 eV, is 0.23 per eV per atom."]}, "run_times": {"this_calculation": ["VASP, LAK single point, 2 runs (5 atoms): 76 s (75 k-points, spin-polarised, light settings) and 1.8 min (512 k-points) on 4 vCPUs (AMD EPYC).", "The learned potential PET-OMat, finite-difference Hessian to precondition DFT's relaxation, 3 runs (5 atoms): 11 to 12 s each on 4 vCPUs (AMD EPYC), summing to 34 s.", "VASP, LAK relaxation, 3 runs (5 atoms, 4 steps): from 5.2 min to 6.6 min (both of those: 200 k-points, spin-polarised) on 4 vCPUs (AMD EPYC), summing to 17 min.", "VASP, LAK single point with band energies (5 atoms, 512 k-points, bands at 114 k-points): 4.8 min on 4 vCPUs (AMD EPYC).", "Together these used 1.7 vCPU-hours."]}}